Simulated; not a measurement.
{"formula": "NH4Li(H2PO4)2", "space_group": "P2_1/c", "property": "relaxed structure and formation energy", "method": {"name": "r²SCAN+rVV10", "program": "dft", "known_error": "On layered crystals in our tests, it missed measured formation enthalpies by 0.08 eV per atom and volumes by 1.9% on average. Its competing phases and elements may have used any of our builds. Put on one zero, their energies agreed within 0.13 meV per atom in nine of ten, but about one magnetic run in fifty ended in another state."}, "notes": ["A learned potential took the relaxation's first steps, and DFT finished it. No distortion of lower symmetry was looked for, except any that an order of spins or orbitals brings, so the crystal may be unstable against one.", "The hull is built from a list of measured and predicted phases of these elements, in the same method. Most of those were relaxed by a learned potential and then loosely by DFT, which in a few left the potential's cell as it was.", "The formation energy leaves out zero-point energy, which matters with so much hydrogen, and in our tests those of compounds rich in N–H bonds lay 0.06 to 0.19 eV per atom below their measured enthalpies.", "A label such as P1 counts that element's sites, in the structure's order.", "Our list of phases has no other structure of this formula, so none was compared.", "The gap in r²SCAN+rVV10 is typically 20 to 30% too narrow, by our tests."], "structure": {"cell": {"a": 7.692, "b": 12.565, "c": 7.468, "beta": 102.61}, "sites": [["Li", "4e", 0.166, 0.1012, 0.193], ["P", "4e", 0.1848, 0.1623, 0.5878], ["P", "4e", 0.2457, 0.5801, 0.4623], ["O", "4e", 0.0121, 0.108, 0.6221], ["O", "4e", 0.075, 0.5558, 0.3249], ["O", "4e", 0.1355, 0.2239, 0.0266], ["O", "4e", 0.2068, 0.6825, 0.5743], ["O", "4e", 0.2689, 0.1016, 0.4539], ["O", "4e", 0.3177, 0.0068, 0.0977], ["O", "4e", 0.3252, 0.1613, 0.7772], ["O", "4e", 0.394, 0.6183, 0.362], ["N", "4e", 0.3624, 0.6229, 0.9604], ["H", "4e", 0.0393, 0.0405, 0.6989], ["H", "4e", 0.0765, 0.7006, 0.5466], ["H", "4e", 0.2689, 0.1822, 0.8795], ["H", "4e", 0.3184, 0.6738, 0.0475], ["H", "4e", 0.3114, 0.5479, 0.9705], ["H", "4e", 0.3179, 0.6495, 0.8286], ["H", "4e", 0.4957, 0.0724, 0.1145], ["H", "4e", 0.4995, 0.1194, 0.5068]], "relaxed_in": "r²SCAN+rVV10", "before_relaxation": {"source": "a calculated one from the Materials Project", "space_group": "P2_1/c", "cell": {"a": 7.766, "b": 13.079, "c": 7.641, "beta": 100.7}, "sites": [["Li", "4e", 0.1617, 0.104, 0.1884], ["P", "4e", 0.1873, 0.1658, 0.5784], ["P", "4e", 0.2445, 0.573, 0.4534], ["O", "4e", 0.0193, 0.1092, 0.6181], ["O", "4e", 0.0762, 0.5491, 0.3218], ["O", "4e", 0.1331, 0.2248, 0.0199], ["O", "4e", 0.2079, 0.6746, 0.5602], ["O", "4e", 0.275, 0.1088, 0.4442], ["O", "4e", 0.3112, 0.0101, 0.0889], ["O", "4e", 0.3272, 0.1661, 0.7603], ["O", "4e", 0.3951, 0.6047, 0.3507], ["N", "4e", 0.3639, 0.6189, 0.9568], ["H", "4e", 0.0471, 0.0449, 0.6963], ["H", "4e", 0.0796, 0.6943, 0.5378], ["H", "4e", 0.2721, 0.1846, 0.8643], ["H", "4e", 0.3113, 0.664, 0.0432], ["H", "4e", 0.3137, 0.5455, 0.9576], ["H", "4e", 0.3302, 0.648, 0.8293], ["H", "4e", 0.4898, 0.0635, 0.118], ["H", "4e", 0.4986, 0.117, 0.503]]}}, "values": {"formation_energy_eV_per_atom": -1.575, "energy_above_hull_meV_per_atom": 0, "cohesive_energy_eV_per_atom": 4.32, "band_gap_eV": 6.22, "gap_is_direct": false, "least_direct_gap_eV": 6.26, "density_g_per_cm3": 2.06, "volume_Å3_per_atom": 8.8, "magnetic_order": "none", "dimensions_of_bonding": 2, "is_polar": false, "nearest_neighbours_Å": {"O–H": 0.99, "N–H": 1.02, "P–O": 1.51, "Li–O": 1.91}, "neighbours": {"Li": "4 O at 1.91 to 1.96 Å [LiO₄ tetrahedron, angles 102 to 127°]", "P1 and P2": "4 O at 1.51 to 1.60 Å", "O1, O4, O7 and O8": "1 H at 0.99 to 1.02 Å and 1 P at 1.56 to 1.60 Å", "O2, O3, O5 and O6": "1 P at 1.51 to 1.52 Å and 1 Li at 1.91 to 1.96 Å", "N": "4 H (1 at 1.02, 2 at 1.03 and 1 at 1.04 Å)", "H1, H2, H3 and H7": "1 O at 0.99 to 1.02 Å, facing 1 O at 1.52 to 1.74 Å (O–H···O 169 to 176°)", "H4": "1 N at 1.02 Å, facing 1 O at 2.03 Å (N–H···O 146°)", "H5 and H6": "1 N at 1.03 Å, facing 1 O at 1.91 to 1.95 Å (N–H···O 164 to 171°)", "H8": "1 N at 1.04 Å, facing 1 O at 1.75 Å (N–H···O 175°)"}, "lowest_mixture_of_other_formulas": [{"formula": "NH4H2PO4", "space_group": "Fdd2", "share_of_atoms": 0.6, "formation_energy_eV_per_atom": -1.296, "structure_is_from": "the Materials Project"}, {"formula": "LiH2PO4", "space_group": "Pna2_1", "share_of_atoms": 0.4, "formation_energy_eV_per_atom": -1.984, "structure_is_from": "the Materials Project"}], "energy_above_that_mixture_meV_per_atom": -3}, "notes_on_the_results": {"notes": ["Through its 4 O, Li shares corners with 4 P. Through its 4 O, each P shares corners with 2 Li. That count leaves out N.", "The strongest bonds, judged by their lengths, form layers and separate NH₄ groups, and the shortest contact between those is O–H at 1.58 Å. That joins two of one kind of part, and not parts of different kinds. Between atoms other than H it is O–O at 2.58 Å.", "The formation energy is relative to bcc Li, black P (measured enthalpies usually start from red P or else from white P, which lies higher), O₂ molecules, N₂ molecules and H₂ molecules.", "The relaxed crystal is itself among the listed phases, one from the Materials Project, and the Materials Project or the COD lists a sample in its space group.", "No moments survive from a start with parallel spins.", "The band gap is indirect, from the zone-boundary point k = (0, 0.5, 0.5) to Γ. The least direct gap lies at Γ. Here k is in the reciprocal axes of the conventional cell."]}, "run_times": {"relaxation_and_ground_state": ["The learned potential PET-MAD, first guess at the structure, which DFT may not use (80 atoms): 29 s on 4 vCPUs (AMD EPYC).", "r²SCAN+rVV10 single point (80 atoms, 12 k-points, spin-polarised): 14 s on 16 vCPUs (AMD EPYC).", "r²SCAN+rVV10 relaxation, 2 runs (80 atoms): 23 s (60 k-points, 2 steps) and 34 s (12 k-points, 10 steps) on 16 vCPUs (AMD EPYC).", "r²SCAN+rVV10 single point with band energies, 2 runs (80 atoms, 12 k-points): 23 s (bands at 28 k-points) and 36 s (bands at 69 k-points) on 16 vCPUs (AMD EPYC).", "Together these used 37 vCPU-minutes."]}}